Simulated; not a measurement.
{"formula": "AcScMoO6", "space_group": "P312", "property": "spin–orbit splittings at the band edges", "method": {"name": "r²SCAN with spin–orbit coupling", "program": "dft", "known_error": "In our tests on 11 semiconductors with no atom heavier than tellurium, r²SCAN's split-off energies were typically 5% under the measured ones (in Carrier and Wei, arXiv:cond-mat/0403409), while its gaps are usually too narrow, and its spin splittings have had only one test against measurement (Sakano et al., arXiv:1205.3005)."}, "notes": ["The bands, and so the gap, were made self-consistent with spin–orbit coupling, with no atom moved.", "Coordinates of k are in the reciprocal axes of the conventional cell.", "The remaining notes are on the crystal's structure and ground state.", "The gap in r²SCAN is typically 20 to 30% too narrow, by our tests."], "values": {"r²SCAN_gap_without_the_coupling_eV": 2.86, "r²SCAN_gap_with_the_coupling_eV": 2.82, "valence_top_at": "near k = (0.01, 0.01, 0)", "conduction_bottom_at": "near k = (0.01, 0.01, 0)", "valence_spin_splitting_meV": 6, "valence_spin_splitting_coefficient_α_eV_Å": 0.15, "conduction_spin_splitting_meV": 1, "conduction_spin_splitting_coefficient_α_eV_Å": "under 0.05"}, "structure": {"cell": {"a": 5.329, "c": 5.283}, "sites": [["Sc", "1a", 0, 0, 0], ["Ac", "1d", "1/3", "2/3", 0.5], ["Mo", "1e", "2/3", "1/3", 0], ["O", "6l", 0.3565, 0.0549, 0.7924]], "relaxed_in": "r²SCAN", "starting_structure": "a calculated one from the Alexandria database"}, "ground_state": {"method": "r²SCAN", "program": "dft", "energy_above_hull_meV_per_atom": 48, "magnetic_order": "none"}, "notes_on_the_results": {"notes": ["Without the coupling, neither edge is a threefold level that lies clear of the other bands, so no split-off energy is given.", "Spins at the valence edge: the band's two branches lie 5.5 meV apart. The edge lies 0.019 Å⁻¹ from Γ, where time reversal makes them meet, and 1.3 meV higher than the band there. Near Γ they part by 2αk, with a linear coefficient α of 0.15 eV Å across [0 0 1] and next to nothing along it. The spins point towards the point or away from it, in a radial pattern. Their component along any one axis makes up at most 50% of their squared length, with each direction of k weighted by its splitting squared. Rashba's pattern makes up 0% of the spins' squared length, with the same weights.", "Spins at the conduction edge: the band's two branches lie within 1 meV of each other. Near Γ they have no splitting that is linear in k, or one with a coefficient under 0.05 eV Å. The fit gives about 0.027, which is too small to be resolved here."]}, "run_times": {"this_property": ["r²SCAN+SOC single point with band energies (9 atoms, 81 k-points, with a search for the band edges over many further k-points): 54 s on 16 vCPUs (Intel Xeon)."]}}